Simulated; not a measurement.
{"series": "On α-AlF₃(01-12) at its fivefold site, a reagent hands one H to one Al atom, and leaves with one of the surface's halogen atoms", "what_changes": "the reagent", "about": "These values are gathered from the members' own records, and the series may have further members that aren't given here. A pair of members is compared in the methods that have both. The methods disagree on it if two put it in opposite orders, each by more than any stated margin, and it's otherwise too close to tell if one is within that margin. Signs are counted likewise. A percentage is null where the mean size is within the margin. Agreement between methods doesn't show that they're right.", "quantities": [{"quantity": "the adsorption energy, in eV", "methods_and_checks": ["A model of a step in thermal atomic layer etching. Materials and reagents are varied systematically, so this pair needn't be a known or workable etch. A star marks what is bound to the surface. Each gas is the one written molecule, though some would condense or form dimers, as those of Al and Ga do strongly. Plane-wave PAW DFT on slabs in the DFT code, with no zero-point terms. A learned potential proposed the structures, r²SCAN+rVV10 converged them, and any other method is a single point on those. This sort missed our check against the temperatures at which chlorosilanes begin to exchange Cl for F on fluoride powders, which tests only an order. Over 14 cases, the path's highest point over the free reagent in r²SCAN+rVV10 put 16 of 22 like pairs (73%) in the measured order, where the mark was 75% and chance gives 50%. No other reagent or sort of surface was tested. Si(CH₃)₄, which doesn't react, lay above SiCl₄ on 5 of the 5 fluorides that have both values, where the mark was 5 of 6. No single step's measured barrier was found. RPBE has no dispersion term, so can put a state that dispersion binds, as it does a large adsorbed molecule, far too high. The methods' agreement is therefore also counted without it. A search with twice the effort and another seed led DFT to a highest saddle or a product over 0.1 eV lower in 8 of 28 repeated cases (by up to 1.19 eV), and to another sort of outcome in 3. On bare oxides alone, it found a lower one in 4 of 7. "], "members": [{"member": "AlH(CH₃)₂", "note": "F* + AlH(CH₃)₂ → H* + AlF(CH₃)₂. The gas is bound as an adduct, by its Al to the surface's F. Its own record lists a doubt.", "r²SCAN+rVV10": -2.55, "HSE06-D3(BJ)": -2.47, "rev-vdW-DF2": -2.27, "RPBE": -1.5, "ωB97M-V": -2.44}, {"member": "SiHCl(CH₃)₂", "note": "F* + SiHCl(CH₃)₂ → H* + SiFCl(CH₃)₂. Its own record lists a doubt.", "r²SCAN+rVV10": -1.08, "HSE06-D3(BJ)": -1.03, "rev-vdW-DF2": -0.92, "RPBE": -0.08, "ωB97M-V": -1.02}], "agreement": {"margin": 0.03, "all methods but RPBE": {"on_each_member's_sign": {"agree": 2, "disagree": 0}, "on_each_pair's_order": {"agree": 1, "disagree": 0}}, "all methods": {"on_each_member's_sign": {"agree": 2, "disagree": 0}, "on_each_pair's_order": {"agree": 1, "disagree": 0}}, "HSE06-D3(BJ) against r²SCAN+rVV10": {"on_each_member's_sign": {"agree": 2, "disagree": 0}, "on_each_pair's_order": {"agree": 1, "disagree": 0}, "mean_difference": 0.065, "mean_absolute_difference_as_percent_of_the_mean_size": 3.6, "mean_absolute_difference_in_changes_between_members_as_percent_of_their_mean_size": 2.0}, "rev-vdW-DF2 against r²SCAN+rVV10": {"on_each_member's_sign": {"agree": 2, "disagree": 0}, "on_each_pair's_order": {"agree": 1, "disagree": 0}, "mean_difference": 0.22, "mean_absolute_difference_as_percent_of_the_mean_size": 12.1, "mean_absolute_difference_in_changes_between_members_as_percent_of_their_mean_size": 8.2}, "ωB97M-V against r²SCAN+rVV10": {"on_each_member's_sign": {"agree": 2, "disagree": 0}, "on_each_pair's_order": {"agree": 1, "disagree": 0}, "mean_difference": 0.085, "mean_absolute_difference_as_percent_of_the_mean_size": 4.7, "mean_absolute_difference_in_changes_between_members_as_percent_of_their_mean_size": 3.4}, "RPBE against r²SCAN+rVV10": {"on_each_member's_sign": {"agree": 2, "disagree": 0}, "on_each_pair's_order": {"agree": 1, "disagree": 0}, "mean_difference": 1.02, "mean_absolute_difference_as_percent_of_the_mean_size": 56.5, "mean_absolute_difference_in_changes_between_members_as_percent_of_their_mean_size": 3.4}}}, {"quantity": "the reaction energy, in eV", "methods_and_checks": ["A model of a step in thermal atomic layer etching. Materials and reagents are varied systematically, so this pair needn't be a known or workable etch. A star marks what is bound to the surface. Each gas is the one written molecule, though some would condense or form dimers, as those of Al and Ga do strongly. Plane-wave PAW DFT on slabs in the DFT code, with no zero-point terms. A learned potential proposed the structures, r²SCAN+rVV10 converged them, and any other method is a single point on those. This sort missed our check against the temperatures at which chlorosilanes begin to exchange Cl for F on fluoride powders, which tests only an order. Over 14 cases, the path's highest point over the free reagent in r²SCAN+rVV10 put 16 of 22 like pairs (73%) in the measured order, where the mark was 75% and chance gives 50%. No other reagent or sort of surface was tested. Si(CH₃)₄, which doesn't react, lay above SiCl₄ on 5 of the 5 fluorides that have both values, where the mark was 5 of 6. No single step's measured barrier was found. RPBE has no dispersion term, so can put a state that dispersion binds, as it does a large adsorbed molecule, far too high. The methods' agreement is therefore also counted without it. A search with twice the effort and another seed led DFT to a highest saddle or a product over 0.1 eV lower in 8 of 28 repeated cases (by up to 1.19 eV), and to another sort of outcome in 3. On bare oxides alone, it found a lower one in 4 of 7. "], "members": [{"member": "AlH(CH₃)₂", "note": "F* + AlH(CH₃)₂ → H* + AlF(CH₃)₂. Its own record lists a doubt.", "r²SCAN+rVV10": 0.42, "HSE06-D3(BJ)": 0.32, "rev-vdW-DF2": 0.25, "RPBE": 0.07, "ωB97M-V": 0.41}, {"member": "SiHCl(CH₃)₂", "note": "F* + SiHCl(CH₃)₂ → H* + SiFCl(CH₃)₂. The surface after is in the lowest form that was found with the ligand on that atom, and not the path's own. Its own record lists a doubt. ", "r²SCAN+rVV10": 0.92, "rev-vdW-DF2": 0.77, "RPBE": 0.62, "HSE06-D3(BJ)": 0.83, "ωB97M-V": 0.89}], "agreement": {"margin": 0.03, "all methods but RPBE": {"on_each_member's_sign": {"agree": 2, "disagree": 0}, "on_each_pair's_order": {"agree": 1, "disagree": 0}}, "all methods": {"on_each_member's_sign": {"agree": 2, "disagree": 0}, "on_each_pair's_order": {"agree": 1, "disagree": 0}}, "HSE06-D3(BJ) against r²SCAN+rVV10": {"on_each_member's_sign": {"agree": 2, "disagree": 0}, "on_each_pair's_order": {"agree": 1, "disagree": 0}, "mean_difference": -0.095, "mean_absolute_difference_as_percent_of_the_mean_size": 14.2, "mean_absolute_difference_in_changes_between_members_as_percent_of_their_mean_size": 2.0}, "rev-vdW-DF2 against r²SCAN+rVV10": {"on_each_member's_sign": {"agree": 2, "disagree": 0}, "on_each_pair's_order": {"agree": 1, "disagree": 0}, "mean_difference": -0.16, "mean_absolute_difference_as_percent_of_the_mean_size": 23.9, "mean_absolute_difference_in_changes_between_members_as_percent_of_their_mean_size": 4.0}, "ωB97M-V against r²SCAN+rVV10": {"on_each_member's_sign": {"agree": 2, "disagree": 0}, "on_each_pair's_order": {"agree": 1, "disagree": 0}, "mean_difference": -0.02, "mean_absolute_difference_as_percent_of_the_mean_size": 3.0, "mean_absolute_difference_in_changes_between_members_as_percent_of_their_mean_size": 4.0}, "RPBE against r²SCAN+rVV10": {"on_each_member's_sign": {"agree": 2, "disagree": 0}, "on_each_pair's_order": {"agree": 1, "disagree": 0}, "mean_difference": -0.325, "mean_absolute_difference_as_percent_of_the_mean_size": 48.5, "mean_absolute_difference_in_changes_between_members_as_percent_of_their_mean_size": 10.0}}}]}